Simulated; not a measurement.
{"formula": "GaRhO3", "space_group": "R-3", "property": "large polarons", "method": {"name": "r²SCAN, by Fröhlich's model and Feynman's solution of it, from the band masses, the Born charges and the vibrations at Γ", "program": "dft", "known_error": "In our tests on six simple semiconductors and halides, the electrons' coupling lay within 20% of the value that follows from measurements in five (listed by Devreese, arXiv:cond-mat/0004497) and was half of it in CuCl (whose measured phonon we took from memory), and holes, edges of d or f bands and compounds of Pb, Bi or Po weren't tested."}, "notes": ["Masses are in electron masses, at the polar phonons' energy from each band edge, and α is the Fröhlich coupling. The model leaves out short-range forces, which can trap a carrier whatever its α.", "Here k is in the reciprocal vectors of the cell that is given.", "The remaining notes are on the crystal's structure and ground state.", "In our tests on compounds of Rh, Ir, Pd, Pt or Au with oxygen or a halogen, the gap in r²SCAN was typically 30 to 50% narrower than HSE06's, which may itself be too wide."], "values": {"electron_frohlich_coupling": 1.03, "electron_polaron_binding_meV": 69, "electron_polaron_mass_m_e": 1.2, "hole_frohlich_coupling": null, "hole_polaron_binding_meV": null, "hole_polaron_mass_m_e": null, "mean_longitudinal_polar_phonon_meV": 66}, "structure": {"cell": {"a": 5.081, "c": 13.67}, "sites": [["Ga", "6c", 0, 0, 0.1418], ["Rh", "6c", 0, 0, 0.345], ["O", "18f", 0.0027, 0.3031, 0.7531]], "relaxed_in": "r²SCAN", "starting_structure": "a calculated one from the Alexandria database"}, "ground_state": {"method": "r²SCAN", "program": "dft", "energy_above_hull_meV_per_atom": 70, "magnetic_order": "none"}, "notes_on_the_results": {"notes": ["ε∞ is 6.70 and ε₀ is 13.4, and 1/ε∞ − 1/ε₀, as a mean over directions, is 0.0738. The longitudinal polar modes that screen most lie between 36 and 83 meV.", "Electrons, at a point near k = (0.44, −0.29, 1.07): the conductivity mass is 0.95, and α uses ⟨√m⟩² = 0.93. Summed over the polar modes, α is 1.03, and with a mean phonon of 66 meV the length √(ħ/2mω) is 7.9 Å. The polaron is bound by 69.3 meV, and its mass is 1.2.", "Holes, at a point near k = (0.65, −0.4, 0.76): the conductivity mass is 7.3, and α uses ⟨√m⟩² = 5.9. Summed over the polar modes, α is 2.63, and with a mean phonon of 66 meV the length √(ħ/2mω) is 3.1 Å. The polaron is bound by 180 meV, and its mass is 13. By direction and band, the masses run from about 2.6 to 15 or more, so one mass stands for them only roughly. So heavy a carrier, with so short a length, may really be a small polaron, which this model doesn't describe. Many carriers would lie further from the edge than the band was followed, so the conductivity mass and the polaron's mass are rough. None of these numbers for the holes counts as a value, since in r²SCAN another valley, or a flat stretch of the band, lies within 0.05 eV of their edge, and the model leaves that out.", "Each band within 0.12 eV of an edge is calculated out to 0.4 Å⁻¹ from it, and interpolated smoothly between the calculated directions. The conductivity mass is from the carriers' mean squared speed in those bands, by Boltzmann's weights. Their kT is set to two fifths of the phonons' energy, so that a parabolic band's current would be carried at that energy.", "For the coupling and the range of masses, a band is taken as a parabola in each direction, which understates α and the polaron's mass where it flattens further out. Where it doesn't reach the phonons' energy, the parabola is fitted where it comes nearest to that, and is rough. In the coupling, a split-off band counts by its Boltzmann factor at 300 K, or is left out if it's over 0.04 eV away and flat in some direction. A polaron's mass is the conductivity mass times the factor that Feynman's whole solution gives for the ellipsoid that best fits its band.", "The remaining notes are on the crystal's structure and ground state.", "The crystal lies 70 meV per atom above another structure of this formula, one from our own calculations in space group P6_3/mmc."]}, "run_times": {"this_property": ["r²SCAN DFPT Γ-point phonons, permittivity and Born charges with their ground state (10 atoms, 162 k-points, further k-points of its own for the field's response): 27 s on 16 vCPUs (Intel Xeon).", "r²SCAN single point with band energies, 2 runs (10 atoms, 98 k-points, bands at 393 k-points): 11 to 14 s each on 16 vCPUs (Intel Xeon).", "r²SCAN single point with band energies, 3 runs (10 atoms, 98 k-points): from 6 s (bands at 7 k-points) to 10 s (bands at 15 k-points) on 4 vCPUs (Intel Xeon), summing to 22 s.", "Together these used 15 vCPU-minutes."]}}